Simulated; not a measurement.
{"formula": "NaBePO4", "space_group": "P2_1/c", "property": "the electronic and static permittivities, Born charges and optical vibrations at Γ", "method": {"name": "the dielectric response, starting from the crystal as relaxed in HSEsol", "program": "our DFT code", "run_in": "HSEsol", "as_run": ["Our DFT code calculated the response to a field and the vibrations at Γ by perturbation theory in HSEsol, for the relaxed crystal. The force constants come from a coarser k-mesh than usual, and are corrected by the change that r²SCAN shows between the two."], "by_quantity": ["birefringence: HSEsol, of the electrons alone, at long wavelengths; in size", "refractive index: HSEsol, of the electrons alone, at long wavelengths"], "in_general": "Perturbation theory gives the electronic permittivity and, except in most magnets, the Born charges. Where it can't take the ground state's functional, another stands in. Harmonic vibrations give the ions' part. Against measurements, r²SCAN's electronic permittivity was typically 5% off (HSE06's 2%), at worst 31% high or 66% low, and the top frequency 3%. Across 120 crystals, r²SCAN's static permittivity was typically 4% off below 20, and 21% above. Our DFT code gives the electrons' response and force constants. A repeat uses VASP. Our own scripts take slopes where runs give only forces or Berry phases, impose symmetry and sum rules, find the modes, and apply Gonze and Lee's formulas."}, "notes": ["Our DFT code calculated the response to a field and the vibrations at Γ by perturbation theory in HSEsol, for the relaxed crystal. The force constants come from a coarser k-mesh than usual, and are corrected by the change that r²SCAN shows between the two."], "structure": {"cell": {"a": 8.082, "b": 7.761, "c": 16.247, "beta": 119.76}, "sites": [["Na", "4e", 0.0032, 0.0015, 0.2494], ["Na", "4e", 0.2975, 0.0342, 0.0687], ["Na", "4e", 0.3565, 0.0304, 0.5882], ["Be", "4e", 0.018, 0.1679, 0.4195], ["Be", "4e", 0.3196, 0.1673, 0.2406], ["Be", "4e", 0.3421, 0.6673, 0.4093], ["P", "4e", 0.0256, 0.71, 0.9187], ["P", "4e", 0.3171, 0.7149, 0.7372], ["P", "4e", 0.3402, 0.2117, 0.9086], ["O", "4e", 0.0711, 0.2474, 0.5224], ["O", "4e", 0.1025, 0.5261, 0.936], ["O", "4e", 0.1189, 0.232, 0.6865], ["O", "4e", 0.1273, 0.2242, 0.876], ["O", "4e", 0.1929, 0.6661, 0.4481], ["O", "4e", 0.2088, 0.6638, 0.1528], ["O", "4e", 0.2482, 0.7348, 0.8091], ["O", "4e", 0.2762, 0.5295, 0.7006], ["O", "4e", 0.3843, 0.0289, 0.8906], ["O", "4e", 0.3929, 0.1631, 0.3526], ["O", "4e", 0.4549, 0.2464, 0.5149], ["O", "4e", 0.469, 0.2485, 0.2129]], "relaxed_in": "HSEsol", "starting_structure": "a measured one from the Crystallography Open Database"}, "values": {"electronic_permittivity": 2.41, "static_permittivity": 6.5, "refractive_index": 1.551, "birefringence": 0.01, "lowest_optical_vibration_at_Γ_in_cm⁻¹": 69, "highest_vibration_at_Γ_without_the_longitudinal_shift_in_cm⁻¹": 1203, "highest_vibration_at_Γ_with_the_longitudinal_shift_in_cm⁻¹": 1217}, "notes_on_the_results": {"notes": ["Electronic permittivity ε∞, with the ions held: 2.39 along b, and from 2.41 to 2.42 in the plane of a and c, with a mean of 2.41. Well below the gap and above the vibrations, the mean gives a refractive index of 1.551, and the birefringence is 0.010.", "Born charges in e, as means over directions, with their range over an element's sites: Na +1.11 to +1.15, Be +1.95 to +2.00, P +3.44 to +3.48, O −1.67 to −1.62.", "Static permittivity, with the ions free and the cell held: 6.54 along b, and from 6.39 to 6.64 in the plane of a and c, with a mean of 6.53. Of the 4.12 that the ions add to the mean, 0.31 comes from the vibration at 129 cm⁻¹ (kinetic energy 83% Na and 12% O). The lowest vibration that adds 0.1 or more is at 76 cm⁻¹ (75% O, 12% P and 10% Na), and adds 0.11. The polar vibrations' mean frequency, weighted by what each adds and taken over inverse squares, is 172 cm⁻¹.", "Optical vibrations at Γ, without the longitudinal shift, run from 69 to 1203 cm⁻¹, and number 249. The lowest one's kinetic energy is 68% O, 18% P and 10% Na, and the highest one's 60% O and 38% P. With the field that a long polar wave brings, the highest frequency in any direction is 1217 cm⁻¹."]}, "run_times": {"this_calculation": ["Our DFT code, HSEsol DFPT Γ-point phonons with their ground state (84 atoms, 4 k-points): 3.7 h on 32 vCPUs (AMD EPYC).", "Our DFT code, r²SCAN DFPT Γ-point phonons with their ground state, 2 runs (84 atoms): 6.5 min (12 k-points) and 6.7 min (4 k-points) on 16 vCPUs (AMD EPYC).", "Our DFT code, HSEsol single point (84 atoms, 4 k-points): 3.1 min on 16 vCPUs (AMD EPYC).", "Our DFT code, HSEsol DFPT permittivity and Born charges with their ground state (84 atoms, 4 k-points): 14 min on 32 vCPUs (AMD EPYC).", "Together these used 131 vCPU-hours."]}}